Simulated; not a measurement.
{"formula": "RbKPtSe2", "space_group": "Imm2", "property": "band gap", "method": {"name": "HSE06, without phonons or spin–orbit coupling, but for the values that name the coupling", "program": "dft", "known_error": "In our tests on nine compounds of Pd, Pt or Ir without moments, none an oxide, fluoride or chloride, HSE06 missed the measured gap by 0.3 eV on average, either way."}, "notes": ["HSE06's band edges were sought on its k-mesh, at points where the ground state's bands lie at or near their edges, and where its own levels pointed to a narrower gap. So a place that symmetry doesn't fix is usually taken from those bands, and is only rough.", "The change that spin–orbit coupling makes to the gap is from HSE06 made self-consistent with it.", "Coordinates of k are in the reciprocal axes of the conventional cell."], "structure": {"cell": {"a": 3.765, "b": 7.461, "c": 9.84}, "sites": [["Rb", "2a", 0, 0, 0], ["K", "2a", 0, 0, 0.3963], ["Pt", "2b", 0, 0.5, 0.1952], ["Se", "4d", 0, 0.2182, 0.6956]], "relaxed_in": "r²SCAN+rVV10", "starting_structure": "a calculated one from the Open Quantum Materials Database"}, "values": {"band_gap_eV": 2.05, "gap_type": "indirect", "valence_top_at": "near k = (0.47, 0, 0)", "conduction_bottom_at": "near k = (0.26, 0.5, 0)", "least_direct_gap_eV": 2.66, "least_direct_gap_at": "near k = (0.22, 0.47, 0)", "band_gap_with_spin_orbit_eV": 2.02, "least_direct_gap_with_spin_orbit_eV": 2.54}, "ground_state": {"method": "r²SCAN+rVV10", "program": "dft", "energy_above_hull_meV_per_atom": 6, "band_gap_eV": 1.25, "band_gap_with_spin_orbit_eV": 1.23, "magnetic_order": "none"}, "run_times": {"this_property": ["HSE06 single point with band energies, 2 runs (5 atoms): 8 s (45 k-points, bands at 3 k-points) and 16 s (135 k-points, bands at 10 k-points) on 16 vCPUs (AMD EPYC).", "HSE06+SOC single point with band energies (5 atoms, 45 k-points, bands at 3 k-points): 72 s on 16 vCPUs (AMD EPYC).", "Together these used 26 vCPU-minutes."]}}